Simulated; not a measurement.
{"formula": "As2S3", "space_group": "P2_1/c", "property": "the elastic constants, and the bulk, shear and Young's moduli, in a hybrid", "method": {"name": "small strains in a hybrid, starting from the crystal as relaxed in r²SCANh", "program": "dft", "run_in": "r²SCANh", "as_run": ["The DFT code strained the relaxed crystal in r²SCANh. Its stresses are corrected for a coarse k-mesh by runs of r²SCAN."], "by_quantity": ["bulk modulus: r²SCANh, Hill's mean"], "in_general": "The crystal is strained slightly along each independent direction, in the hybrid that relaxed it and its own magnetic order. Each cell's atoms are relaxed on a coarse k-mesh, and r²SCAN's change of stress on a fine one corrects for that, except in a magnetic or correlated insulator, or where a strain nearly closes r²SCAN's gap. The moduli are Hill's means at 0 K. The DFT code relaxes the crystal and each strained cell's atoms, and gives the stresses. Our own scripts combine them and fit the constants."}, "notes": ["The DFT code strained the relaxed crystal in r²SCANh. Its stresses are corrected for a coarse k-mesh by runs of r²SCAN."], "caution": "Some of these results are doubtful; see the notes after them.", "values": {"bulk_modulus_in_GPa": 14, "shear_modulus_in_GPa": 8, "Young's_modulus_in_GPa": 21}, "structure": {"cell": {"a": 4.507, "b": 10.114, "c": 12.161, "beta": 111.32}, "sites": [["As", "4e", 0.0854, 0.3092, 0.2321], ["As", "4e", 0.3701, 0.1797, 0.0175], ["S", "4e", 0.046, 0.7155, 0.1217], ["S", "4e", 0.1664, 0.115, 0.1545], ["S", "4e", 0.3902, 0.6303, 0.9019]], "relaxed_in": "r²SCANh", "starting_structure": "a measured one from the Crystallography Open Database"}, "notes_on_the_results": {"notes": ["Elastic constants in GPa (atoms relaxed under strains of about 1%, x along a and y in the plane of a and b): C₁₁ = 18.3, C₁₂ = 1.0, C₁₃ = 18.8, C₂₂ = 13.6, C₂₃ = 9.7, C₃₃ = 84.7, C₄₄ = 7.0, C₅₅ = 21.8, C₆₆ = 1.8, C₁₅ = −0.6, C₂₅ = 1.2, C₃₅ = 0.0, C₄₆ = 0.8.", "A polycrystal, by Hill's mean: bulk modulus 13.7 GPa, shear modulus 8.3 GPa, Young's modulus 20.8 GPa, Poisson's ratio 0.25. The crystal is so anisotropic that the mean is only a rough guide, since Reuss's and Voigt's bounds put the bulk modulus between 7.8 and 19.5 GPa and the shear modulus between 4.8 and 11.9 GPa.", "Held at the hybrid's lattice and not its own, and with its atoms relaxed, r²SCAN gives a bulk modulus of 13.4 GPa and a shear modulus of 8.0 GPa."]}, "run_times": {"this_calculation": ["r²SCAN relaxation in a fixed cell for the elastic constants, 9 runs (20 atoms, 40 k-points): from 40 s (7 steps) to 1.8 min (9 steps) on 16 vCPUs, summing to 9.9 min.", "r²SCANh relaxation in a fixed cell for the elastic constants, 8 runs (20 atoms, 12 k-points): from 5.0 min (3 steps) to 12 min (6 steps) on 16 vCPUs, summing to 69 min.", "r²SCAN single point for the elastic constants, 12 runs (20 atoms): from 9 s (12 k-points) to 16 s (40 k-points) on 4 vCPUs (AMD EPYC), summing to 2.3 min.", "r²SCAN single point for the elastic constants, 4 runs (20 atoms, 40 k-points): 6 to 8 s each on 16 vCPUs (AMD EPYC), summing to 27 s.", "Together these used 21 vCPU-hours."]}}